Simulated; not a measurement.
{"formula": "MnCu4Au5", "space_group": "P4/mmm", "property": "plasma frequency and Fermi velocity", "method": {"name": "r²SCAN", "program": "The DFT code and BoltzTraP2 26.3.1", "known_error": "In our tests on 28 metals, its plasma frequencies missed the measured ones by 13% in the median and were mostly too high, most of all in the magnets Fe and FeSn, at 1.7 and 2.6 times the measured."}, "notes": ["BoltzTraP2 interpolated the bands from 366 irreducible k-points. The sums over the Fermi surface are at 300 K, without spin–orbit coupling. The plasma frequency is Drude's, unscreened. All electrons are taken to have one mean free path λ, which isn't calculated. Correlations that make electrons heavier are left out.", "These are the figures of the magnetic order that is given, and can change much with that order.", "The remaining notes are on the crystal's structure and ground state.", "r²SCAN can give a metal moments that are too large, or that the real one lacks, and can choose the wrong order."], "caution": "The crystal's structure or ground state is in some doubt; see the notes after the results.", "structure": {"cell": {"a": 3.172, "c": 14.81}, "sites": [["Mn", "1a", 0, 0, 0], ["Cu", "2g", 0, 0, 0.2073], ["Cu", "2g", 0, 0, 0.4022], ["Au", "1d", 0.5, 0.5, 0.5], ["Au", "2h", 0.5, 0.5, 0.1075], ["Au", "2h", 0.5, 0.5, 0.3047]], "relaxed_in": "r²SCAN", "starting_structure": "a calculated one from the Alexandria database"}, "values": {"plasma_frequency_eV": 7.43, "rms_fermi_velocity_1e5_m_per_s": 10.2, "resistivity_times_mean_free_path_1e-16_ohm_m2": 9.54, "lowest_plasma_frequency_eV": 7.24, "highest_plasma_frequency_eV": 7.81, "resistivity_times_mean_free_path_along_best_axis_1e-16_ohm_m2": 9.2, "resistivity_times_mean_free_path_along_worst_axis_1e-16_ohm_m2": 9.72, "spin_polarisation_of_current_percent": 19}, "ground_state": {"method": "r²SCAN", "program": "dft", "energy_above_hull_meV_per_atom": 17, "magnetic_order": "ferromagnetic"}, "notes_on_the_results": {"notes": ["The plasma frequency is 7.24 eV in the ab plane and 7.81 along c, with a root mean square of 7.43.", "The resistivity times λ is 9.72 × 10⁻¹⁶ Ω m² in the ab plane and 9.20 along c, with a harmonic mean of 9.54.", "The mean plasma frequency is 5.74 eV for the majority spin and 4.73 eV for the minority spin, which add in squares. In these sums the two spins have 0.14 and 0.16 states per eV and atom, with root-mean-square velocities of 11.5 and 8.91 × 10⁵ m/s. With one relaxation time, the current's spin polarisation is 19%, in favour of the majority spin.", "The remaining notes are on the crystal's structure and ground state.", "The crystal's relaxation moved far from the starting structure."]}, "run_times": {"this_property": ["r²SCAN single point with band energies, 5 runs (10 atoms, 576 k-points, spin-polarised): from 19 s (bands at 63 k-points) to 39 s (bands at 320 k-points) on 16 vCPUs (AMD EPYC), summing to 2.5 min.", "BoltzTraP2, band interpolation and Boltzmann transport, 3 runs (10 atoms): from 35 s (17 bands, 63 irreducible k-points) to 48 s (19 bands, 366 irreducible k-points) on 4 vCPUs (AMD EPYC), summing to 2.1 min.", "Together these used 48 vCPU-minutes."]}}